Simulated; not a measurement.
{"formula": "RbBa2NpO5", "space_group": "Immm", "property": "relaxed structure and formation energy", "method": {"name": "r²SCAN", "program": "dft", "known_error": "On compounds of Pa to Cm in our tests, with or without rVV10, it missed over 50 measured formation enthalpies by 0.07 to 0.08 eV per atom and 147 volumes by 2.2% on average."}, "notes": ["A learned potential took the relaxation's first steps, and DFT finished it. No distortion of lower symmetry was looked for, except any that an order of spins or orbitals brings, so the crystal may be unstable against one.", "The values with spin–orbit coupling rest on a further run, with no atom moved and the spins started along c. All the others leave it out. With Pa to Cm we haven't tested the coupling's effect on the formation energy against measurement, and it can differ much between functionals and between programs.", "The hull is built from a list of measured and predicted phases of these elements, in the same method. Most of those were relaxed by a learned potential and then loosely by DFT, which in a few left the potential's cell as it was.", "In our tests the cohesive energies of Th to Cm missed by up to 1 eV per atom.", "A label such as O1 counts that element's sites, in the structure's order.", "The formation energy is relative to bcc Rb, bcc Ba, α-Np and O₂ molecules.", "Our list of phases has no other structure of this formula, so none was compared.", "A partly filled 5f shell has several states in r²SCAN, and a calculation can end in one that is up to 0.1 eV per atom above the lowest, with another gap and another ranking of the magnetic orders.", "The moments on neptunium are the spins alone, without the orbital moment, which opposes the spin and is usually as large or larger. The real moments on neptunium, and their order, may be quite different, or they may vanish.", "Neptunium has no stable isotope, so this crystal is radioactive.", "With spin–orbit coupling a gap in r²SCAN is usually too narrow, so it needn't be nearer the real one than the gap without.", "r²SCAN can choose the wrong magnetic order, or give one to a crystal that really has none."], "caution": "Some of these results are doubtful; see the notes after them.", "values": {"formation_energy_eV_per_atom": -2.949, "energy_above_hull_meV_per_atom": 12, "cohesive_energy_eV_per_atom": 5.55, "band_gap_eV": 1.07, "gap_is_direct": true, "least_direct_gap_eV": 1.07, "density_g_per_cm3": 6.31, "volume_Å3_per_atom": 19.79, "magnetic_order": "antiferromagnetic", "kind_of_order_is_decided_in_this_method": true, "net_moment_μB_per_formula_unit": 0.0, "formation_energy_with_spin_orbit_eV_per_atom": -2.964, "band_gap_with_spin_orbit_eV": 0.81, "dimensions_of_bonding": 3, "is_polar": false, "nearest_neighbours_Å": {"Np–O": 2.13, "Ba–O": 2.6, "Rb–O": 3.28}, "neighbours": {"Rb": "10 O (2 at 3.28 and 8 at 3.31 Å)", "Ba": "7 O (2 at 2.60, 1 at 2.74 and 4 at 2.86 Å)", "Np": "6 O (4 at 2.13 and 2 at 2.21 Å) [NpO₆ octahedron, angles 83 to 97°]", "O1": "2 Np at 2.21 Å (180° apart), 2 Ba at 2.74 Å and 2 Rb at 3.28 Å", "O2": "1 Np at 2.13 Å, 3 Ba (1 at 2.60 and 2 at 2.86 Å) and 2 Rb at 3.31 Å"}, "shortest_distances_of_other_pairs_Å": {"Ba–Np": 3.52, "Rb–Np": 3.96}, "lowest_mixture_of_other_formulas": [{"formula": "Rb3Ba2NpO6", "space_group": "C2/m", "share_of_atoms": 0.444, "formation_energy_eV_per_atom": -2.565, "structure_is_from": "Alexandria"}, {"formula": "Ba3NpO6", "space_group": "P2_1/c", "share_of_atoms": 0.37, "formation_energy_eV_per_atom": -3.199, "structure_is_from": "our own calculations"}, {"formula": "BaNpO3", "space_group": "Pnma", "share_of_atoms": 0.185, "formation_energy_eV_per_atom": -3.433, "structure_is_by_analogy": true}], "energy_above_that_mixture_meV_per_atom": 12}, "structure": {"cell": {"a": 4.423, "b": 6.561, "c": 12.275}, "sites": [["Rb", "2a", 0, 0, 0], ["Ba", "4j", 0.5, 0, 0.2765], ["Np", "2c", 0.5, 0.5, 0], ["O", "2d", 0.5, 0, 0.5], ["O", "8l", 0, 0.2147, 0.3702]], "relaxed_in": "r²SCAN", "before_relaxation": {"source": "a calculated one from the Alexandria database", "space_group": "Immm", "cell": {"a": 4.4, "b": 6.673, "c": 12.426}, "sites": [["Rb", "2a", 0, 0, 0], ["Ba", "4j", 0.5, 0, 0.2762], ["Np", "2c", 0.5, 0.5, 0], ["O", "2d", 0.5, 0, 0.5], ["O", "8l", 0, 0.2142, 0.3714]]}}, "notes_on_the_results": {"notes": ["Through its 7 O, Ba shares faces with 2 Np, edges with 6 Ba, and corners with 1 Ba and 2 Np. Through its 6 O, Np shares faces with 4 Ba, and corners with 4 Ba and 2 Np (Np–O–Np 180°). That count leaves out Rb.", "Its gap is called direct or indirect in the zone of the magnetic cell, which is 4 times as large as the crystal's primitive cell and folds its bands. r²SCAN puts the filled 5f levels of neptunium too high and the empty ones too low, so the real gap may be much wider than r²SCAN's, as it was by 1.5 to 2 eV in our tests of three dioxides.", "Its band edges weren't searched for again with spin–orbit coupling, so its gap with that may be too wide."]}, "run_times": {"relaxation_and_ground_state": ["The learned potential PET-OMat, first guess at the structure, which DFT may not use (9 atoms): 7 s on 4 vCPUs (Intel Xeon).", "r²SCAN single point, 9 runs: from 7 s (9 atoms, 120 k-points, light settings) to 60 s (9 atoms, 288 k-points, spin-polarised) on 4 vCPUs, summing to 4.6 min.", "r²SCAN single point, 18 runs (spin-polarised): from 13 s (18 atoms, 64 k-points, light settings) to 2.9 min (36 atoms, 64 k-points, light settings) on 16 vCPUs, summing to 16 min.", "r²SCAN relaxation (9 atoms, 120 k-points, spin-polarised, 8 steps): 48 s on 16 vCPUs (Intel Xeon).", "r²SCAN single point with band energies, 3 runs (36 atoms, spin-polarised): from 61 s (12 k-points, bands at 12 k-points) to 2.6 min (72 k-points, bands at 52 k-points) on 16 vCPUs (Intel Xeon), summing to 5.7 min.", "r²SCAN+SOC single point with band energies (36 atoms, 12 k-points, bands at 12 k-points): 11 min on 16 vCPUs (Intel Xeon).", "Together these used 9.3 vCPU-hours."]}}